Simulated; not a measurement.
{"material": "amorphous Fe₆₉Co₁₈Y₁₃", "nominal_atomic_percent": {"Co": 18.0, "Fe": 69.0, "Y": 13.0}, "how_its_cells_were_made": "The learned potential PET-OMat-S 1.0 cooled 4 melts of about 100 atoms (starting temperature 1700 to 1900 K) at 13 to 15 K/ps, with its pressure corrected to DFT's, to 45% of their starting temperature, and then to 300 K in a few ps. VASP, in r²SCAN at one k-point, with collinear spin from a ferromagnetic start, then relaxed each glass's atoms and volume at 0 K. So fast a quench leaves more disorder than a real glass has, and the composition may really crystallise or unmix.", "cell": "Number 1 of 4. One cell's values scatter about the glass's.", "atoms_in_the_cell": {"Co": 17, "Fe": 67, "Y": 13}, "structure": {"method": "A learned potential's quench, relaxed in r²SCAN by VASP.", "cubic_cell_side_angstrom": 11.126, "positions_angstrom": {"Co": [[7.96, 0.13, 1.39], [0.7, 7.25, 1.4], [7.06, 6.33, 10.3], [3.33, 11.09, 2.88], [6.12, 9.81, 11.12], [10.59, 2.96, 6.05], [1.77, 9.1, 6.01], [7.35, 0.55, 7.65], [8.54, 6.21, 8.45], [2.4, 3.38, 8.95], [5.49, 11.11, 2.0], [10.45, 9.59, 5.73], [4.95, 1.12, 4.26], [3.13, 9.48, 9.96], [8.65, 9.19, 0.53], [6.0, 1.17, 0.16], [6.27, 7.1, 7.83]], "Fe": [[4.28, 8.5, 5.99], [1.72, 4.78, 2.84], [7.99, 8.39, 9.45], [5.11, 11.01, 9.26], [7.89, 10.94, 9.88], [6.6, 3.73, 10.99], [9.22, 1.01, 6.25], [1.02, 4.8, 5.58], [1.64, 1.95, 10.83], [9.3, 9.62, 3.39], [6.59, 8.04, 5.31], [0.76, 0.31, 6.34], [2.48, 6.74, 5.06], [10.45, 7.84, 8.41], [4.35, 8.91, 1.61], [1.15, 10.67, 10.66], [0.89, 8.17, 10.36], [4.18, 2.24, 10.08], [6.42, 5.61, 3.86], [10.56, 5.21, 1.43], [5.8, 3.82, 5.4], [7.16, 11.03, 3.67], [0.6, 2.88, 1.76], [9.74, 5.42, 5.82], [5.12, 9.73, 3.94], [4.7, 7.3, 3.81], [5.22, 8.06, 9.8], [3.22, 10.91, 5.35], [3.89, 4.86, 4.1], [8.82, 4.63, 10.34], [3.58, 0.13, 0.31], [7.39, 5.8, 6.07], [2.46, 0.66, 8.9], [10.64, 3.89, 3.76], [3.12, 4.45, 6.6], [1.09, 10.64, 3.93], [2.87, 8.93, 3.89], [9.12, 7.6, 4.63], [8.8, 5.45, 3.45], [0.44, 8.45, 3.74], [9.66, 7.45, 2.17], [6.55, 9.44, 7.85], [6.96, 1.57, 5.45], [9.23, 3.33, 1.75], [1.38, 0.62, 1.78], [4.91, 6.1, 6.07], [0.05, 6.21, 3.77], [9.31, 10.04, 7.8], [0.91, 9.74, 8.25], [8.42, 3.5, 4.86], [2.02, 9.35, 1.55], [10.78, 9.67, 1.43], [8.34, 2.14, 10.97], [10.68, 3.26, 10.8], [10.14, 9.74, 10.04], [7.99, 5.56, 1.23], [9.73, 7.01, 10.78], [3.46, 10.05, 7.64], [1.53, 2.57, 7.1], [2.68, 6.97, 2.51], [6.5, 2.0, 9.26], [8.01, 10.06, 5.64], [3.1, 7.56, 0.06], [8.54, 7.91, 6.9], [5.62, 10.65, 6.07], [10.33, 0.87, 0.53], [0.19, 7.3, 6.09]], "Y": [[1.89, 5.03, 11.08], [6.75, 2.75, 2.67], [4.45, 1.9, 7.12], [5.05, 4.85, 8.86], [7.0, 8.23, 2.38], [8.06, 3.49, 7.67], [9.89, 1.13, 3.54], [2.05, 2.33, 4.42], [0.0, 4.96, 8.35], [3.7, 2.64, 1.73], [5.02, 5.84, 1.2], [2.7, 7.17, 8.09], [10.55, 1.31, 8.8]]}}, "density": {"method": "The volume that VASP's r²SCAN gave after the learned potential's quench.", "known_error": "Against 31 measured amorphous metals it was 3% high on average, and its root-mean-square error in a change was 9%.", "g_per_cm3": 7.11}}